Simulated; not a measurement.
{"formula": "MgTe2O5", "space_group": "Pbcn", "property": "point defect", "of": {"defect": "Li on Mg's site"}, "method": {"name": "HSE06 supercell at one k-point, with the atoms held where r²SCAN left them after a search in PBEsol, and corrected for its size", "program": "VASP 6.6.1, with our DFT code for the band gap and the permittivities, and pydefect 0.10.1 for the correction"}, "notes": ["Charges from +1 to −1 were calculated, in a supercell of 128 atoms whose images lie 12.9 Å apart. There, at one mean-value k-point, away from Γ, VASP relaxed eight defect structures with PBEsol, and then, with r²SCAN, the best at each charge that the defect held. A relaxation stops, often at its first step in the second functional, once it is predicted to gain under 4 meV more in the first or 8 meV in the second, and that gain is counted. One that runs out of steps may have up to 50 meV left. The size correction (after Kumagai and Oba) uses a static permittivity of 8 to 21 by axis.", "Only the nearest neighbours are listed, so longer bonds may be left out.", "The remaining notes are on the crystal's structure and ground state.", "The gap in r²SCAN is typically 20 to 30% too narrow, by our tests."], "caution": "Some of these results are doubtful; see the notes after them.", "structure": {"cell": {"a": 7.291, "b": 10.697, "c": 5.988}, "sites": [["Mg", "4c", 0, 0.0574, 0.25], ["Te", "8d", 0.1347, 0.3455, 0.009], ["O", "4c", 0, 0.4372, 0.25], ["O", "8d", 0.1485, 0.066, 0.5504], ["O", "8d", 0.1897, 0.2051, 0.1832]], "relaxed_in": "r²SCAN", "starting_structure": "a measured one from the Crystallography Open Database"}, "values": {"host_band_gap_eV": 3.37, "stable_charges": [0, -1], "transition_levels": [{"charges": "0/-1", "above_valence_band_eV": 0.05, "below_conduction_band_eV": 3.32, "kind": "shallow acceptor"}]}, "ground_state": {"method": "r²SCAN", "program": "our DFT code", "energy_above_hull_meV_per_atom": 10, "magnetic_order": "none"}, "notes_on_the_results": {"notes": ["VASP then ran HSE06 on two of the defect's structures and on the perfect cell, with the atoms held. Those are the states that were stable in r²SCAN or might become so, and the hybrid hasn't tested any other charge. The valence-band top is the perfect cell's highest level, moved by r²SCAN's step from its k-point to the true top, and the gap of 3.4 eV is HSE06's by our DFT code. These values leave out spin–orbit coupling, which narrows the ground state's gap by 0.05 eV.", "As the Fermi level rises through the gap, the defect's charge goes from 0 to −1. (0/−1) is shallow: no deeper state of its hole was found, and a hydrogen-like model with a calculated band mass of 0.65 free-electron masses binds it by roughly 0.048 eV. No positive state was found to be stable in the gap.", "Counting from the valence-band top, the study from r²SCAN's energies, in the same gap, has (0/−1) shallow, about 0.048 eV from the valence-band top by a hydrogen-like model.", "At a charge of −1, it has 6 O at 2.12 to 2.23 Å, where Mg had 6 O at 2.08 to 2.14 Å.", "In HSE06 some of the charge is in a band at a charge of 0, so that state is left out.", "These further numbers aren't settled. A state at a charge of 0 isn't counted, since some of the charge is in a band. If it is counted, then by HSE06's own states, at 0 and −1, (0/−1) lies 0.13 eV above the valence-band top. The energy of so spread a hole depends on the cell. At its one k-point, the perfect crystal's highest filled level lies 0.11 eV below the valence-band top, and the hole gains up to 0.07 eV by exchange with itself.", "A shallow level's depth isn't the hybrid's own, since the model takes its mass and permittivity from the study in r²SCAN. HSE06 often makes so wide a gap too narrow, by a few tenths of an eV or, in the widest, by over 2 eV, so levels may lie further from one edge or both than is given, and one just inside the true gap may be missed."], "on_the_method": {"known_error": "Only two deep acceptors' levels were checked, which were 0.06 and 0.13 eV deeper than measured."}}, "run_times": {"this_property": ["Our DFT code, r²SCAN single point (32 atoms, 24 k-points): 17 s on 4 vCPUs (AMD EPYC).", "Our DFT code, HSE06 single point with band energies (32 atoms, 24 k-points, bands at 1 k-point): 3.0 min on 16 vCPUs (AMD EPYC).", "Our DFT code, r²SCAN single point with band energies (32 atoms, 54 k-points, bands at 4 k-points): 11 s on 16 vCPUs (AMD EPYC).", "Our DFT code, r²SCAN DFPT Γ-point phonons, permittivity and Born charges with their ground state (32 atoms, 36 k-points, further k-points of its own for the field's response): 3.0 min on 16 vCPUs (Intel Xeon).", "pydefect, finite-size charge corrections, 8 runs: 2 to 3 s each on 4 vCPUs, summing to 19 s.", "Its runs, timed or not, include those on the perfect crystal, and the semilocal search for the defect's structures."]}}